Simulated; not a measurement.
{"what": "The least recoil energy that knocks SiF off a surface, as in sputtering and in the ion step of plasma atomic layer etching", "surface": "Si(111), with one Cl on each top Si atom, then modified (Cl replaced by F: 3 in the cell, or 2.6 per nm²)", "kick": "It's given to the group SiF, led by its Si, along the outward normal. All its atoms get the same velocity, whereas a real collision usually hits one. Of a recoil of the Si alone, only 60% would be the motion of the group as a whole, so its threshold could be quite different.", "series": "Other records change the material, its ending, the modifier, its coverage, the kicked atoms or the angle.", "method": "Born–Oppenheimer molecular dynamics in plane-wave PAW DFT, with r²SCAN in VASP, a cutoff of 400 eV and no dipole correction. It has a shifted 2×2 mesh, Gaussian smearing of 0.08 eV, whose free energy it follows, and the PAW files Cl, F, H and Si.", "search": "The kicked atoms are given one common velocity, and the rest start still, at 0 K. Velocity Verlet moves them on VASP's forces, with no thermostat and a time step that keeps each move under about 0.1 Å. As bonds stretch, the electrons are solved again from spin-polarised starts, and a lower state is taken. A trial near the threshold then goes back to about where that state became the lower. The energy that it still gains is added to the outward motion of the kicked atoms and their ligands. A trial ends once the leading atom has turned back, or has come clear, with whatever it carries, by 2.5 Å more than the covalent radii's sum and at least 4 Å, or by 0.8 Å less once it's over the whole slab and pulled by under 0.2 eV/Å. One that does neither in 1.6 ps or 700 steps, or that nears the slab's next image, counts as not leaving. One that is clear counts as leaving if it has energy to spare. That is its kinetic energy along the normal, less the binding that remains and the numerical drift of the total energy, of which a hot molecule, or one with atoms that weren't kicked, is charged only its rise's share. The binding comes from the slab and the fragment calculated apart, each neutral and as it stands. Kicks are tried until one that takes it off and one that doesn't lie within 6%. That assumes that a stronger kick never does less, which can fail where the atom runs into others or can take them with it. Where that seemed likely, a weaker kick was tried too.", "limits": "This is one site and one direction, and counts only the first flight. What leaves is taken to be neutral, and the electrons stay in their lowest state that was found. Their total spin is free to change, which a real flight may be too quick for, and would then cost more. There are no vibrations, which would spread the threshold, and no spin–orbit coupling, which would lower it for a heavy open-shell atom. It isn't the ion energy at which sputtering begins, since an ion passes on only part of its energy, and that has to be turned outwards.", "check_against_measurements": "Three thresholds in r²SCAN were checked against electron-beam damage. A threshold's largest part is the energy to free an atom, which was checked by 24 elements' cohesive energies, without zero-point or spin–orbit terms. In r²SCAN those are a mean of 0.36 eV (6%) off, and the differences between elements 0.51 eV (25%), of which 94% have the right sign. The three thresholds meet the marks that were set beforehand, but those differences miss theirs, of 20%, so a comparison between elemental solids is rough. Si's own cohesive energy is 4.67 eV, 0.2% over its sublimation enthalpy at 298 K (CODATA, 1989). Its bonds to other elements weren't checked.", "slab": "Cl₆F₃H₉Si₅₄, over 115 Å². The slab was cut from the bulk crystal, with 3 bilayers and an H-capped back. The lowest bilayer and its H are held. The modified layer is the lowest, in r²SCAN+rVV10 in our DFT code, of those that learned potentials proposed after 7,627 trial structures. A plasma leaves a layer that is less ordered, and often thicker. Its lattice is r²SCAN+rVV10's, from our DFT code. Its free atoms were relaxed in r²SCAN in VASP, to a largest force of 0.02 eV/Å.", "threshold_in_r²SCAN": {"eV": 7.38, "between_eV": [7.328, 7.731], "found": "where the spare energy vanishes, by interpolation", "the_Si_leaves_just_above_it_as": "SiF", "ratio_to_the_frozen_removal_energy": 1.19}, "the_kicked_atoms": {"about": "In r²SCAN, before the kick. Bonds are judged by distance, up to 1.25 times the covalent radii's sum, but none is counted between a compound's cations, and only one for an H on a non-metal. Bader's charges scatter by about 0.1 e between like atoms, and divide a bond between the host's own atoms unreliably.", "kicked_mass_Da": 47.1, "depth_of_the_Si_under_the_highest_atom_Å": 2.06, "bonds_to_the_rest_Å": {"Si–Si": [2.35, 2.35, 2.35]}, "bonds_within_the_group_Å": {"Si–F": [1.61]}, "Bader_charges_e": {"the_kicked_Si": 0.8, "the_whole_group": -0.05, "mean_of_the_atoms_that_hold_it": {"Si": 0.09}}, "the_slab's_gap_on_these_k_points_eV": 1.36}, "frozen_removal_energy": {"about": "The energy to take the kicked atoms far away with every atom frozen, theirs and the slab's, as single points on the r²SCAN structure. The slab and the free atoms are each neutral, and each the lowest that a few starting spins led to. The other methods start from r²SCAN's electronic states, and only rVV10 has long-range dispersion. Nothing relaxes, so it's more than a desorption energy.", "eV": {"r²SCAN": 6.18, "r²SCAN+rVV10": 6.39, "PBEsol": 5.97, "RPBE": 5.24, "HSE06": 6.27}, "the_methods": "agree that it costs energy", "spread_eV": 1.15, "spread_%_of_r²SCAN's": 18.7, "moments_in_r²SCAN_μB": {"free SiF": 1, "the slab that is left": 0.0}, "note": "A level of the slab's is partly filled, by the smearing or at only some k-points, so its moment isn't an isolated vacancy's."}, "trials_in_r²SCAN": [{"kick_eV": 7.328, "outcome": "SiF comes clear, but would fall back", "after_fs": 161, "steps_calculated": 67, "highest_rise_of_the_group's_centre_Å": 3.97, "kinetic_energy_along_the_normal_eV": 0.44, "binding_that_remains_eV": 0.37, "spare_eV": -0.07, "gained_by_changes_of_spin_state_eV": 0.02, "drift_of_the_total_energy_%_of_the_kick": 1.9}, {"kick_eV": 7.731, "outcome": "SiF leaves", "after_fs": 142, "steps_calculated": 62, "highest_rise_of_the_group's_centre_Å": 4.15, "kinetic_energy_along_the_normal_eV": 0.88, "binding_that_remains_eV": 0.33, "spare_eV": 0.41, "gained_by_changes_of_spin_state_eV": 0.02, "drift_of_the_total_energy_%_of_the_kick": 1.7}, {"kick_eV": 8.952, "outcome": "SiF leaves", "after_fs": 108, "steps_calculated": 57, "highest_rise_of_the_group's_centre_Å": 4.19, "kinetic_energy_along_the_normal_eV": 2.23, "binding_that_remains_eV": 0.38, "spare_eV": 1.76, "gained_by_changes_of_spin_state_eV": 0.04, "drift_of_the_total_energy_%_of_the_kick": 1.1}], "the_slowest_flight_that_left": {"about": "In r²SCAN, after the kick of 7.731 eV. The rise, the kinetic energy and the pull are along the normal, for the centre of mass of the kicked atoms with any ligands that hung on them, less any that have broken away. Their moment is that within the PAW spheres, which hold only part of it.", "columns": ["fs", "rise_Å", "kinetic_energy_eV", "the_cell's_potential_energy_eV", "pull_back_eV_per_Å", "moment_μB"], "rows": [[9.38, 0.52, 6.81, 0.91, 3.32, 0.0], [19.9, 1.03, 4.7, 2.8, 4.54, 0.0], [33.34, 1.54, 2.69, 4.57, 2.2, 0.2], [49.5, 2.03, 2.04, 5.19, 0.69, 0.08], [67.37, 2.52, 1.65, 5.48, 0.77, 0.09], [86.85, 3.0, 1.32, 6.22, 0.57, 0.1], [109.73, 3.5, 1.06, 6.37, 0.41, 0.18], [135.88, 4.03, 0.9, 6.27, 0.21, 0.22]], "hardest_pull_eV_per_Å": 4.54, "at_a_rise_of_Å": 1.03, "as_SiF_comes_clear": {"angle_from_the_normal_deg": 2, "kinetic_energy_of_its_sideways_motion_eV": 0.0, "kinetic_energy_of_its_rotation_and_vibration_eV": 0.03, "kinetic_energy_of_the_slab_eV": 0.67, "largest_move_of_an_atom_of_the_slab_Å": 0.29}}, "tests_of_the_method": {"The frozen removal energy in r²SCAN on a Γ-centred 3×3 mesh": {"eV": 6.18, "difference_eV": 0.0, "difference_%": 0.0}, "The frozen removal energy in r²SCAN with harder or semicore PAW files at 600 eV": {"eV": 6.17, "difference_eV": -0.01, "difference_%": -0.1}}, "structure": {"about": "In Å, with atoms counted from 0.", "cell": [[11.531, 0.0, 0.0], [-5.766, 9.986, 0.0], [0.0, 0.0, 24.6]], "symbols": ["Si", "Si", "Si", "Si", "Si", "Si", "Si", "Si", "Si", "Si", "Si", "Si", "Si", "Si", "Si", "Si", "Si", "Si", "H", "H", "H", "H", "H", "H", "H", "H", "H", "Si", "Si", "Si", "Si", "Si", "Si", "Si", "Si", "Si", "Si", "Si", "Si", "Cl", "Cl", "F", "Si", "Si", "Si", "Si", "Si", "Si", "Si", "Si", "Si", "Si", "Si", "Si", "Cl", "Cl", "F", "Si", "Si", "Si", "Si", "Si", "Si", "Si", "Si", "Si", "Si", "Si", "Si", "Cl", "Cl", "F"], "positions": [[1.922, 7.767, 3.495], [5.766, 1.11, 3.495], [3.844, 4.438, 3.495], [5.766, 7.767, 3.495], [9.609, 1.11, 3.495], [7.687, 4.438, 3.495], [-1.922, 7.767, 3.495], [1.922, 1.11, 3.495], [0.0, 4.438, 3.495], [0.0, 6.658, 4.28], [3.844, 0.0, 4.28], [1.922, 3.329, 4.28], [3.844, 6.658, 4.28], [7.687, 0.0, 4.28], [5.766, 3.329, 4.28], [-3.844, 6.658, 4.28], [0.0, 0.0, 4.28], [-1.922, 3.329, 4.28], [1.922, 7.767, 2.0], [5.765, 1.11, 2.0], [3.843, 4.438, 2.0], [5.765, 7.767, 2.0], [9.609, 1.11, 2.0], [7.687, 4.438, 2.0], [-1.922, 7.767, 2.0], [1.922, 1.11, 2.0], [0.0, 4.438, 2.0], [3.842, 6.657, 6.628], [7.687, 0.0, 6.628], [5.765, 3.33, 6.628], [1.92, 5.547, 7.414], [0.0, 8.879, 7.414], [3.845, 2.219, 7.414], [5.765, 5.547, 9.77], [3.843, 8.877, 9.769], [7.687, 2.219, 9.77], [3.843, 4.438, 10.534], [1.922, 7.767, 10.533], [5.765, 1.109, 10.536], [3.843, 4.439, 12.593], [1.922, 7.768, 12.593], [5.765, 1.11, 12.148], [9.608, 3.329, 6.628], [13.453, -3.329, 6.628], [11.53, 0.002, 6.629], [7.685, 2.219, 7.414], [5.765, 5.55, 7.414], [9.611, -1.11, 7.414], [11.53, 2.218, 9.769], [9.608, 5.548, 9.769], [13.453, -1.109, 9.769], [9.609, 1.109, 10.533], [7.687, 4.438, 10.534], [11.531, -2.22, 10.535], [9.608, 1.111, 12.593], [7.688, 4.44, 12.593], [11.53, -2.219, 12.148], [3.842, 0.0, 6.628], [7.688, -6.657, 6.628], [5.765, -3.327, 6.628], [1.92, -1.11, 7.414], [0.0, 2.221, 7.414], [3.845, -4.439, 7.414], [5.765, -1.11, 9.769], [3.843, 2.219, 9.769], [7.687, -4.438, 9.769], [3.843, -2.219, 10.533], [1.922, 1.109, 10.534], [5.765, -5.548, 10.535], [3.843, -2.218, 12.593], [1.922, 1.111, 12.593], [5.765, -5.547, 12.148]], "held_atoms": [0, 1, 2, 3, 4, 5, 6, 7, 8, 9, 10, 11, 12, 13, 14, 15, 16, 17, 18, 19, 20, 21, 22, 23, 24, 25, 26], "kicked_atoms": [38, 41], "direction_of_the_kick": [0, 0, 1], "moves_of_over_0.2_Å_by_the_end_of_the_trial_at_7.731_eV": {"Si 35": [-0.25, -0.11, 0.12], "Si 38": [-0.11, 0.06, 4.15], "F 41": [0.07, -0.05, 4.15], "Si 63": [-0.03, 0.27, 0.11], "Si 64": [0.21, -0.12, 0.09]}}, "run_times": ["r²SCAN relaxation in VASP (72 atoms): 290 s on 32 vCPUs (Intel Xeon).", "single point in VASP (r²SCAN), 9 runs (70 to 72 atoms): 69 to 392 s each on 32 vCPUs (AMD EPYC, Intel Xeon).", "single points of a free atom or molecule in VASP, in several spin states (r²SCAN), 5 runs (2 atoms): 42 to 88 s each on 16 vCPUs (AMD EPYC, Intel Xeon).", "a leg of a r²SCAN trajectory in VASP, 6 runs (72 atoms): 790 to 5,008 s each on 32 vCPUs (AMD EPYC, Intel Xeon).", "single points in VASP (r²SCAN, r²SCAN+rVV10, PBEsol, RPBE), 2 runs (70 to 72 atoms): 99 to 190 s each on 32 vCPUs (AMD EPYC).", "single points of a free atom or molecule in VASP, in several spin states (r²SCAN, r²SCAN+rVV10, PBEsol, RPBE) (2 atoms): 108 s on 16 vCPUs (Intel Xeon).", "r²SCAN single point in VASP, with Bader's charges by critic2 (72 atoms): 112 s on 32 vCPUs (AMD EPYC).", "single points in VASP (r²SCAN, HSE06), 2 runs (70 to 72 atoms): 904 to 965 s each on 32 vCPUs (AMD EPYC).", "single points of a free atom or molecule in VASP, in several spin states (r²SCAN, HSE06) (2 atoms): 64 s on 16 vCPUs (Intel Xeon)."]}